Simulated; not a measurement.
{"formula": "WTeSe", "space_group": "C2/m", "property": "relaxed structure and formation energy", "method": {"name": "r²SCAN+rVV10", "program": "our DFT code", "known_error": "On layered crystals in our tests, it missed measured formation enthalpies by 0.08 eV per atom and volumes by 1.9% on average. Its competing phases and elements may have used any of our builds. Put on one zero, their energies agreed within 0.13 meV per atom in nine of ten, but about one magnetic run in fifty ended in another state."}, "notes": ["A learned potential took the relaxation's first steps, and DFT finished it. No distortion of lower symmetry was looked for, except any that an order of spins or orbitals brings, so the crystal may be unstable against one.", "The values with spin–orbit coupling rest on a further run, with no atom moved. All the others leave it out. In our tests on six compounds, our DFT code and VASP differed by 0.01 eV per atom on average in the coupling's effect on the formation energy.", "The hull is built from a list of measured and predicted phases of these elements, in the same method. Most of those were relaxed by a learned potential and then loosely by DFT, which in a few left the potential's cell as it was.", "In our tests the cohesive energies of 22 transition metals missed by 0.4 eV per atom on average, and a compound carries its elements' errors in proportion.", "The states at the Fermi level are averaged over about 0.1 eV.", "The formation energy is relative to bcc W, trigonal Te and trigonal Se."], "caution": "Some of these results are doubtful; see the notes after them.", "values": {"formation_energy_eV_per_atom": -0.349, "energy_above_hull_meV_per_atom": 16, "cohesive_energy_eV_per_atom": 4.88, "band_gap_eV": 0.0, "states_at_fermi_level_per_eV_per_atom": 0.23, "unenhanced_sommerfeld_coefficient_mJ_per_K2_per_mol_of_atoms": 0.54, "density_g_per_cm3": 9.03, "volume_Å3_per_atom": 23.93, "magnetic_order": "none", "formation_energy_with_spin_orbit_eV_per_atom": -0.33, "band_gap_with_spin_orbit_eV": 0.0, "states_at_fermi_level_with_spin_orbit_per_eV_per_atom": 0.23, "dimensions_of_bonding": 2, "is_polar": false, "nearest_neighbours_Å": {"W–Se": 2.51, "W–Te": 2.83}, "neighbours": {"W": "3 Se (2 at 2.51 and 1 at 2.54 Å), 4 W (2 at 2.78 and 2 at 3.35 Å) and 3 Te (2 at 2.83 and 1 at 2.84 Å) [WSe₃Te₃ octahedron, angles 73 to 113°]", "Te": "3 W (2 at 2.83 and 1 at 2.84 Å) and 2 Te at 3.35 Å", "Se": "3 W (2 at 2.51 and 1 at 2.54 Å)"}, "lowest_mixture_of_other_formulas": [{"formula": "WSe2", "space_group": "P6_3/mmc", "share_of_atoms": 0.5, "formation_energy_eV_per_atom": -0.614, "structure_is_from": "the Materials Project"}, {"formula": "WTe2", "space_group": "Pmn2_1", "share_of_atoms": 0.5, "formation_energy_eV_per_atom": -0.115, "structure_is_from": "the Materials Project"}], "energy_above_that_mixture_meV_per_atom": 16}, "structure": {"cell": {"a": 15.1, "b": 3.351, "c": 6.243, "beta": 114.61}, "sites": [["W", "4i", 0.2428, 0, 0.316], ["Te", "4i", 0.1385, 0, 0.8187], ["Se", "4i", 0.386, 0, 0.7168]], "relaxed_in": "r²SCAN+rVV10", "before_relaxation": {"source": "a calculated one from the Alexandria database", "space_group": "C2/m", "cell": {"a": 16.116, "b": 3.352, "c": 6.296, "beta": 112.54}, "sites": [["W", "4i", 0.2434, 0, 0.3166], ["Te", "4i", 0.146, 0, 0.8312], ["Se", "4i", 0.3769, 0, 0.7039]]}}, "notes_on_the_results": {"notes": ["Through its 3 Te and 3 Se, W shares edges with 6 W.", "The strongest bonds, judged by their lengths, form layers, and the shortest contact between those is Se–Se at 3.77 Å.", "Learned potentials relaxed some other structures of this formula and put them higher, and DFT didn't calculate them, so one may still be lower.", "No lower state came from starting with parallel spins.", "It has no gap, as the valence and conduction bands overlap, by at least 0.51 eV.", "With spin–orbit coupling it has no gap, as the valence and conduction bands overlap by at least 0.49 eV. Without it there is none, as they overlap by at least 0.51 eV. The two overlaps come from different k-points, so a change in them needn't all be the coupling's."]}, "run_times": {"relaxation_and_ground_state": ["The learned potential PET-MAD, first guess at the structure, which DFT may not use (6 atoms): 14 s on 4 vCPUs (AMD EPYC).", "Our DFT code, r²SCAN+rVV10 single point, 4 runs (6 atoms): from 8 s (240 k-points, light settings) to 18 s (60 k-points, spin-polarised) on 4 vCPUs, summing to 46 s.", "Our DFT code, r²SCAN+rVV10 relaxation, 2 runs (6 atoms, 288 k-points): 21 s (2 steps) and 45 s (9 steps) on 4 vCPUs (Intel Xeon).", "Our DFT code, r²SCAN+rVV10 relaxation (6 atoms, 648 k-points, 7 steps): 52 s on 16 vCPUs (Intel Xeon).", "Our DFT code, r²SCAN+rVV10 single point with band energies, 3 runs (6 atoms, 405 k-points): from 7 s (bands at 49 k-points) to 26 s (bands at 1,588 k-points) on 16 vCPUs (AMD EPYC), summing to 43 s.", "Our DFT code, r²SCAN+rVV10 single point with band energies (6 atoms, 405 k-points, bands at 15 k-points): 15 s on 4 vCPUs (AMD EPYC).", "Our DFT code, r²SCAN+rVV10 single point with density of states (6 atoms, 135 k-points, 1,080-point k-mesh for the density of states): 9 s on 16 vCPUs (AMD EPYC).", "Our DFT code, r²SCAN+rVV10+SOC single point with density of states (6 atoms, 135 k-points, 1,080-point k-mesh for the density of states): 22 s on 16 vCPUs (AMD EPYC).", "Our DFT code, r²SCAN+rVV10+SOC single point with band energies (6 atoms, 135 k-points, bands at 12 k-points): 10 s on 16 vCPUs (AMD EPYC).", "Together these used 46 vCPU-minutes."]}}